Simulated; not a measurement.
{"formula": "Li4Ag4Au", "space_group": "I4/mmm", "property": "optical response and colour of a metal", "method": {"name": "r²SCAN", "program": "dft", "known_error": "In our tests on 21 metals, its reflectance near 633 nm missed the measured one by 4 percentage points in the median, but by 19 to 28 in copper, TiN and AuAl₂, and in an earlier test by 38 in VN."}, "notes": ["The spectrum is that of independent particles, without local fields or spin–orbit coupling. The free electrons' damping isn't calculated, but taken as 0.1 eV. The transitions between bands are smeared by 0.1 eV, and their lifetimes, which would smooth peaks and dips, are left out.", "A reflectance is a flat surface's at normal incidence, and the colour is that of its mirror reflection in daylight. They and ε are means over polarisations. The film is free-standing and has that mean ε, and the sunlight is AM1.5G. The sphere is far smaller than the wavelength, and a value for a range is a mean over photon energy.", "r²SCAN puts the filled d bands of Ag too high, so any transitions from them begin too low, in a true metal by some tenths of an eV.", "The lowest plasmon is taken as the first energy at which ε₁ rises through zero with an ε₂ under 2, or under 5 if that zero is sharp. The strongest peak of energy loss can lie far higher. Over 8 eV ε₁ often grazes zero, so the plasmon can be many eV wide, and another zero could have counted. Its energy hasn't been tested against measurement."], "values": {"unscreened_plasma_energy_of_free_electrons_eV": 5.24, "least_unscreened_plasma_energy_over_polarisations_eV": 5.05, "polarisation_of_plasmon_and_onset": "none, as they are those of the mean ε", "lowest_plasmon_eV": 8.02, "interband_onset_eV": null, "reflectance_percent": {"450 nm": 79, "550 nm": 84, "633 nm": 86, "650 nm": 86}, "permittivity_at_633_nm": {"ε1": -17, "ε2": 6.0}, "interband_ε2": {"0.5 eV": 91, "0.75 eV": 55, "1 eV": 36, "1.25 eV": 23, "1.5 eV": 14, "2 eV": 5.2, "3 eV": 1.8, "5 eV": 3.5}, "plasmonic_quality_−ε1/ε2_at_633_nm": 2.9, "colour_CIELAB": {"L*": 94, "a*": -1, "b*": 4, "C*": 4}, "sunlight_absorbed_by_an_opaque_piece_percent": 17, "daylight_through_a_10_nm_film_percent": 47, "width_of_hyperbolic_range_eV": 0.0, "absorption_of_a_small_sphere_in_water_um2_per_um3": {"400 to 700 nm": 40, "700 to 1350 nm": 2.1}, "mean_interband_ε2_from_800_to_2500_nm": 38}, "structure": {"cell": {"a": 8.486, "c": 4}, "sites": [["Li", "8h", 0.338, 0.338, 0], ["Ag", "8i", 0.3298, 0, 0], ["Au", "2a", 0, 0, 0]], "relaxed_in": "r²SCAN", "starting_structure": "a calculated one from the Alexandria database"}, "ground_state": {"method": "r²SCAN", "program": "dft", "energy_above_hull_meV_per_atom": 8, "magnetic_order": "none"}, "notes_on_the_results": {"notes": ["The free electrons' plasma energy is 5.24 eV (5.0 across c and 5.6 along c). With the transitions between bands, the lowest plasmon lies at 8.02 eV, where the mean ε₁ rises through zero and ε₂, with the free electrons' part, is 1.4. By axis, the lowest plasmons are: none under 8 eV across c and 7.99 eV (a zero at 3.70 eV is too damped) along c.", "Up to 8 eV, the mean ε₂ of the transitions between bands has a local peak of 4.1 at 4.0 eV. It is already over 1 at 0.3 eV, the lowest energy that is looked at, so no onset is given. A clear window, in which it stays under 1 just above the plasmon, is looked for only where the plasmon lies under 5 eV.", "At 633 nm, depending on the polarisation, it reflects 88% across c and 84% along c, a contrast of 4 points.", "Between 0.5 and 5 eV, a small sphere of it in water absorbs with its most prominent peak at 3.11 eV, where its cross-section for each volume is 178 μm² per μm³ and ε is −3.6 + 1.7i for the polarisation that absorbs most. The sphere's plasmon needs ε₁ near −3.5 and a small ε₂.", "From 3.70 eV to 4.01 eV, ε₁ is negative for one polarisation and positive for another. But to count as hyperbolic it has to be larger in size than ε₂ in both, and no such range is 0.05 eV wide. Within that stretch it comes nearest at 3.84 eV, where ε is −0.53 + 3.8i across c and 0.42 + 4.0i along c."]}, "run_times": {"this_property": ["r²SCAN single point with independent-particle optics (9 atoms, 375 k-points, 99 bands, k·p interpolation between the k-points): 53 s on 4 vCPUs (Intel Xeon)."]}}